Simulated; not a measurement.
{"step": "MoF6* → MoF5* + F*", "covered_by": "CH3*, 6 in the cell, or 5.3 a nm²", "face": "Mo(110)", "about": "Part of a network of reactions for the thermal atomic layer deposition of Mo on itself. The slab was cut from the crystal at rev-vdW-DF2's lattice (a = 3.149 Å), and is 6.7 Å thick, with its lowest 50% of atoms held. In rev-vdW-DF2's tests of this slab with Cl, CO and an adatom, a finer k-mesh than the energies' moved an energy of adsorption by up to 0.03 eV (1.5%), a wider cell (where the site was the same) by 0.02 eV (0.8%), and more held layers by 0.02 eV (0.9%), where the percentages are of those energies' mean size. ", "method": "Plane-wave PAW DFT in our DFT code. rev-vdW-DF2 made the structures and vibrations, from starts that learned potentials proposed, and r²SCAN+rVV10, optB88-vdW and RPBE are single points on those structures. optB88-vdW is close kin to rev-vdW-DF2, so their agreement shows little. RPBE has no dispersion, so it binds large fragments too weakly, to the slab and to each other. A star marks what is adsorbed. Energies are electronic, with no zero-point energy unless they say so. PET-MAD ran with D3 dispersion. The slab is Mo64, with its lowest 32 atoms held, in a cell of 1.12 nm² by 25 Å, with a dipole correction. Its k-mesh is 2×2 shifted for structures and 3×3 for energies, which are extrapolated from a Gaussian smearing of 0.2 eV. Each energy had a search for lower electronic states. rev-vdW-DF2's also tested for a magnet, and the other methods have spin only where it found one. In a bond or a structure the slab's atoms are marked (s) and the layer's (l), and z is from the slab's highest atom under the layer alone. Atoms count as bonded within 1.22 times the sum of their covalent radii plus 0.1 Å, and hollows of different stacking aren't told apart. Wavenumbers are with the slab held still, so by the reduced mass the stretch of a bond to one of its atoms is too low, by up to about half where that atom is much the lighter. The layer is held still too, so the stretch of a heavy atom's bond to one of its light atoms can be several times too low. The layer's copies are spectators, and whatever the equation names is added to them. Every structure has that same count, which stay whole on the slab but are arranged anew, and its energy is taken against the layer alone, as its own search arranged it, which needn't be the lowest way. What is added can squeeze the spectators into the rest of a small cell, which can cost more than on a wide face at this coverage. Only a metal atom that is added, bare or in a complex, may bond to spectators, and not if one of its ligands is their like. Any other bond to one counts as another species, and so as another step. Whether such a layer would form, or last at a process's temperature, isn't tested here. Each reactant and product is at its lowest found, in a cell of its own with the whole layer. But MoF6* was sought by landing the free molecule, so a lower form may lie behind a barrier. A path may pass through such a form, and the values still count from the given one.", "the_layer_alone_in_rev-vdW-DF2": {"copies_by_their_bonds": {"C to 3 Mo": 4, "C to 3 Mo; H to 1 Mo": 2}}, "search": "The learned potential PET-MAD began 18 scans and 40 guesses with the bonds half made, tried tops in 64 further arrangements of the spectators, and refined the lowest. DFT tried 3 of its lowest paths, and a lower one may exist. Moves between sites, of the spectators too, are taken to be faster than the step.", "known_errors": ["Against 15 barriers of small molecules on Ru, Rh, Ir and NiAl, derived from measurements (three are those of functionals that match molecular beams, one of them RPBE), the mean absolute error was 0.41 eV (46% of the mean size) in rev-vdW-DF2, 0.50 (55%) in r²SCAN+rVV10, 0.35 (39%) in optB88-vdW and 0.16 (18%) in RPBE. On average rev-vdW-DF2 put the 7 from the gas 0.56 eV (77%) too low, the 5 splittings on the surface 0.29 eV (31%) too low and the 3 recombinations 0.28 eV (22%) too high. In rev-vdW-DF2, 29 differences between them of over 0.2 eV (0.87 on average) were 58% off, and 86% had the right sign. So rev-vdW-DF2 missed our pass mark (0.2 eV and 25%, with differences under 50% off and 85% right in sign). RPBE met it. Trends between faces are barely tested. No measured case had a halogen, a precursor or a large ligand, or was on Mo or a silicide.", "In all 26 whole reactions that were checked against tabulated enthalpies (of metal halides, carbonyls and RuO₄), all four methods put the way from the gaseous precursor to the film too far uphill, by a mean 1.6 to 1.9 eV a molecule (47% to 57% of the mean size). Their spread doesn't show this error, and how it's shared among the steps is unknown.", "That check is of clean faces. Among spectators only two values were checked, water's binding among O on Ru and CO's barrier to burning among O on Rh (with 0.44 of a layer, against the measured 0.5), and the mean absolute error was 0.18 eV (20% of the mean size) in rev-vdW-DF2, 0.33 (37%) in r²SCAN+rVV10, 0.18 (21%) in optB88-vdW and 0.27 (30%) in RPBE. These are too few for a pass.", "A lower arrangement may exist. A fragment that is no step's reactant has seldom had such a start.", "Of 161 random states and tops on covered faces, a search twice as long from another seed found one lower by over 0.1 eV for 29 (18%), by 1.12 eV at most, and only a higher one for 25. It found one for 1 of the 2 that had none.", "In 14 random cases with no spin in the narrower cells, VASP's r²SCAN+rVV10 gave the saddles' heights over their two ends within 0.008 eV of this program's on average (1.0% of their mean size), and 0.04 eV at worst."], "outcome": "The top is a saddle that was converged on DFT's forces, with a negative curvature along its mode. DFT relaxations from its two sides gave the structures before and after it. Those could stop at 0.05 eV/Å, so either may be a shelf and no true minimum.", "top_above_the_reactants_eV": {"covered": {"rev-vdW-DF2": 0.48, "r²SCAN+rVV10": 0.31, "optB88-vdW": 0.54, "RPBE": 0.78, "range": "0.47 eV, 89% of their mean size (0.23 eV without RPBE)"}, "clean": {"r²SCAN+rVV10": 0.56, "optB88-vdW": 0.61, "RPBE": 0.3}}, "top_above_the_free_molecule_eV": {"covered": {"rev-vdW-DF2": -2.14, "r²SCAN+rVV10": -2.88, "optB88-vdW": -2.41, "RPBE": -0.15, "range": "2.73 eV, 144% of their mean size (0.74 eV without RPBE)", "signs": "agree"}, "clean": {"r²SCAN+rVV10": -2.82, "optB88-vdW": -2.2, "RPBE": -1.16}}, "rise_of_the_top_from_the_clean_face_eV": {"r²SCAN+rVV10": -0.07, "optB88-vdW": -0.21, "RPBE": 1.02, "signs": "differ, but only by RPBE's"}, "entrance": "PET-MAD pressed the molecule through the layer onto the slab and lifted it off in several ways, and DFT relaxed only the highest point of the lowest one or two, with the height of its centre held and springs that keep its bonds from stretching far, which can raise it. A point whose layer then moved by over 0.8 Å is passed over, so the easiest way in may be lower. It lay 4.6 Å from the slab, and at -1.04 eV against the free molecule in rev-vdW-DF2. So no clear barrier over the gas was seen, but the potential may hide one further in.", "rates": {"about": "By transition-state theory, at kT/h over the highest in free energy of the top and the two sides, with no tunnelling, diffusion or count of equivalent paths. Where two fragments meet, a constant is per site, and is to be multiplied by both coverages. The adsorbate's atoms vibrate harmonically on a rigid slab, with imaginary modes and those under 50 cm⁻¹ raised to that, which understates the entropy of what is loosely bound. They leave out the layer's own vibrations and the entropy of its arrangements. The products apart have no energy here, so no rise to them is counted.", "°C": [200, 300, 400], "forward": {"rev-vdW-DF2_zero_point_change_to_the_top_eV": -0.04, "rev-vdW-DF2_prefactor_over_the_top_at_300_°C_per_s": "5.5e+12", "log10_rate_constant_per_s": {"rev-vdW-DF2": [8.0, 8.8, 9.4], "r²SCAN+rVV10": [9.7, 10.3, 10.7], "optB88-vdW": [7.4, 8.3, 9.0], "RPBE": [4.7, 6.2, 7.2], "range": [5.0, 4.1, 3.5], "range_without_RPBE": [2.3, 2.0, 1.7]}}, "from_the_gas": {"about": "Of an ideal gas that is trapped at every collision, and then either leaves or takes this step, on 15 sites a nm². It assumes a free way to where the path begins, which may be a ready hole in the layer, so the real chance may be orders of magnitude lower.", "collisions_per_site_and_s_at_10_Pa": [5600.0, 5100.0, 4700.0], "log10_chance_per_collision_if_the_way_in_is_free": {"rev-vdW-DF2": [0.0, 0.0, 0.0], "r²SCAN+rVV10": [0.0, 0.0, 0.0], "optB88-vdW": [0.0, 0.0, 0.0], "RPBE": [-2.9, -3.0, -3.1], "range": [2.9, 3.0, 3.1], "range_without_RPBE": [0.0, 0.0, 0.0]}}}, "in_rev-vdW-DF2": {"apart": {"MoF6*": "Mo to 3 Mo; F to 1 Mo; F to 2 Mo (×2)"}, "along_the_path": {"before": {"eV_against_the_top_on_the_structures_mesh": -0.05, "parting_Mo1–F6_Å": 2.17, "bonded": "Mo to 3 Mo; F to 1 Mo (×3); F to 2 Mo (×2)"}, "top": {"eV_against_the_top_on_the_structures_mesh": 0.0, "parting_Mo1–F6_Å": 2.48, "bonded": "Mo to 3 Mo; F to 1 Mo (×3); F to 2 Mo (×2)"}, "after": {"eV_against_the_top_on_the_structures_mesh": -0.35, "parting_Mo1–F6_Å": 3.25, "bonded": "Mo to 3 Mo; F to 1 Mo (×2); F to 2 Mo (×2); F to 3 Mo"}}, "at_the_top": {"bonds_to_the_slab_Å": {"Mo1–Mo(s)": [2.6, 2.64, 2.68], "F2–Mo(s)": [2.22], "F3–Mo(s)": [2.25], "F4–Mo(s)": [2.29], "F5–Mo(s)": [2.26, 2.38], "F6–Mo(s)": [2.17, 2.24]}, "own_bonds_Å": {"Mo1–F2": 2.0, "Mo1–F3": 2.08, "Mo1–F4": 2.01, "Mo1–F5": 2.15, "Mo1–F6": 2.48, "Mo1–F7": 1.96}, "bader_charge_e": -2.32, "bader_charges_e": {"Mo1": 1.77, "F2": -0.66, "F3": -0.69, "F4": -0.67, "F5": -0.7, "F6": -0.71, "F7": -0.65}, "work_function_eV": {"the_layer_alone": 3.56, "with_it": 4.85}, "wavenumbers_cm-1": "126i 57 83 126 135 149 166 189 195 229 241 265 290 324 340 349 375 408 453 486 561", "to_the_nearest_spectators_Å": ["F5–H(l) 2.12", "F4–H(l) 2.18", "F5–H(l) 2.42"], "structure_Å": "Mo1 0.00 0.00 2.02; F2 -1.58 1.22 2.11; F3 0.81 -1.92 1.96; F4 1.02 1.72 2.17; F5 -1.54 -1.49 1.86; F6 2.45 -0.09 1.65; F7 -0.08 -0.18 3.97; Mo(s) -0.26 -1.61 0.00; Mo(s) -1.22 1.04 -0.07; Mo(s) 1.50 1.02 0.04; Mo(s) -3.00 -1.51 -0.03; Mo(s) 2.57 -1.62 0.01; H(l) -3.52 -0.95 2.41; H(l) 0.07 3.68 2.25; H(l) -3.13 -3.22 2.44"}}, "notes": ["MoF6* is bound differently on the clean face (Mo to 2 Mo; F to 1 Mo (×4)), so the two faces' values are of unlike states.", "On the clean face, the saddle's mode hardly changes the reacting Mo–F distance, so it's mainly another motion, such as a turn, a slide or an approach to the slab.", "The two faces' tops are bound in unlike ways, so their difference includes a change of path."], "run_times": ["a search for a fragment's layers with the learned potential PET-MAD (128 atoms): 2,259 s on 16 vCPUs (AMD EPYC).", "anneals by molecular dynamics, and relaxations with a learned potential, and not DFT (88 atoms): 105 s on one shared H100.", "relaxations with a learned potential, and not DFT (88 atoms): 2 s on one shared H100.", "rev-vdW-DF2 relaxation of a slab in our DFT code, 4 runs (88 atoms): 54 to 77 s each on 16 vCPUs (AMD EPYC).", "rev-vdW-DF2 single point on a slab in our DFT code, with a search for lower electronic states, 3 runs (88 to 95 atoms): 30 to 708 s each on 16 vCPUs (AMD EPYC, Intel Xeon).", "a search for a fragment's poses with the learned potential PET-MAD (71 atoms): 204 s on 16 vCPUs (AMD EPYC).", "a search for a step's saddles with the learned potential PET-MAD, 2 runs (71 to 95 atoms): 1,930 to 1,933 s each on 16 vCPUs (AMD EPYC).", "a search for a fragment's poses among spectators with the learned potential PET-MAD (95 atoms): 1,300 s on 16 vCPUs (AMD EPYC).", "rev-vdW-DF2 search for a saddle and its ends in our DFT code, with the learned potential PET-MAD choosing the steps (95 atoms): 810 s on 16 vCPUs (Intel Xeon).", "r²SCAN+rVV10 single point on a slab in our DFT code, with a search for lower electronic states, 2 runs (88 to 95 atoms): 134 to 178 s each on 16 vCPUs (AMD EPYC).", "optB88-vdW single point on a slab in our DFT code, with a search for lower electronic states, 2 runs (88 to 95 atoms): 48 to 212 s each on 16 vCPUs (AMD EPYC, Intel Xeon).", "RPBE single point on a slab in our DFT code, with a search for lower electronic states, 2 runs (88 to 95 atoms): 37 to 67 s each on 16 vCPUs (AMD EPYC).", "rev-vdW-DF2 force constants of an adsorbate by finite differences in our DFT code, 2 runs (95 atoms): 333 to 472 s each on 16 vCPUs (AMD EPYC)."]}